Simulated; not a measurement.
{"guest": "Ru", "face": "IrAl(110)", "about": "Ru in place of Ir, from the face inwards. That bears on whether it gathers at the face of a growing film of IrAl, or is buried in it. The face was cut from the crystal with a = 3.01 Å, with Al and Ir outermost.", "method": "Plane-wave PAW DFT in VASP 6.6.1, with its usual datasets at 450 eV. rev-vdW-DF2 made the structures, from the proposals of the learned potential PET-MAD. RPBE, BEEF-vdW and r²SCAN+rVV10 are single points on those, with all lengths scaled to each one's own lattice. The face is an ideal one, in a small cell with no other defect, and energies are electronic unless they say otherwise. The slab is Al24Ir24, 10.8 Å thick with its lowest 16 atoms held, in a cell of 0.51 nm² by 24.1 Å. Its k-mesh is 3×3 for structures and 5×5 for energies, which are extrapolated from a Gaussian smearing of 0.2 eV, and have a dipole correction. The slab's runs have no spin, and each state was tested for a magnet from one start in rev-vdW-DF2. Against rev-vdW-DF2's, lengths are +0.8% in RPBE, +0.5% in BEEF-vdW, -0.5% in r²SCAN+rVV10. The guest is counted from solid Ru, and the atom that it replaces from solid Ir, which needn't be in equilibrium with this compound.", "search": "One Ir atom was replaced in each of 3 of its planes. At each site, PET-MAD relaxed 32 starts up to 1.5 Å off the site, and DFT the lowest one or two that stayed within 2.4 Å of it and left the other atoms on theirs. Any structure in which whole planes of the film had slid was set aside, even if lower, since these values are for the unfaulted film. The guest may be lower between the atoms, on top of the face, or where a neighbour has filled the site, none of which is sought here, and nor is any barrier.", "known_errors": ["Our check against measurements, mostly quoted ones, had only lone atoms in pure metals, with no halogen and only two on a lattice site. It added the interstitials' zero-point energies. For the deepest H's energy against the enthalpy of solution in the bulk, in 14 cases (H), rev-vdW-DF2 was off by a mean 0.11 eV (24% of their mean size), and by 21% in the changes between them, which met our mark. The first figure is 42% in RPBE, 52% in BEEF-vdW and 23% in r²SCAN+rVV10. For the face's state against the deepest, beside the enthalpy of segregation, in 15 cases (C, S, Si and H), rev-vdW-DF2 was off by a mean 0.29 eV (23% of their mean size), and by 56% in the changes between them, which missed our mark. The first figure is 25% in RPBE, 25% in BEEF-vdW and 30% in r²SCAN+rVV10. Those on a lattice site were off by 0.70 eV (50%) and 0.75 eV (79%), against measurements that we had marked beforehand as weak.", "In random samples, the differences between a case's states and tops moved by a mean 0.01 eV (1% of their mean size) and at most 0.10 eV, in 174 cases, with two more k-points each way in rev-vdW-DF2. Lone atoms' formation energies then moved by a mean 0.01 eV (1% of their mean size) and at most 0.14 eV, in 171 cases. The Bader charges' grid wasn't tested.", "Our DFT code, a second code with its own datasets, differed on the energies between states and tops by a mean 0.02 eV (1% of their mean size) and at most 0.14 eV, in 122 cases, and in r²SCAN+rVV10 by a mean 0.02 eV (1% of their mean size) and at most 0.15 eV, in 122 cases. It didn't repeat the formation energies.", "On lattice sites, a larger slab moved those differences in rev-vdW-DF2 by a mean 0.11 eV (13% of their mean size) and at most 0.53 eV, in 18 cases, and the formation energies by a mean 0.09 eV (5% of their mean size) and at most 0.59 eV, in 20 cases.", "Between the atoms, a larger slab moved those differences in rev-vdW-DF2 by a mean 0.08 eV (4% of their mean size) and at most 0.37 eV, in 9 cases, and the formation energies by a mean 0.05 eV (4% of their mean size) and at most 0.20 eV, in 9 cases.", "With three times the starts, on the same potential, 1 of 119 states and 1 of 15 tops were new or over 0.05 eV lower."], "sites": [{"site_under_the_outermost_atoms_Å": 0.3, "the_guest_lies": "in the site", "formation_energy_eV": {"rev-vdW-DF2": 0.75, "RPBE": 0.72, "BEEF-vdW": 0.69, "r²SCAN+rVV10": 0.8, "range": "0.11 eV, 15% of their mean size", "signs": "agree"}, "energy_over_that_at_4.4_Å_eV": {"rev-vdW-DF2": 0.58, "RPBE": 0.57, "BEEF-vdW": 0.58, "r²SCAN+rVV10": 0.65, "range": "0.08 eV, 13% of their mean size", "signs": "agree"}, "in_rev-vdW-DF2": {"move_off_the_site_Å": 0.02, "height_over_the_clean_face's_outermost_atoms_Å": -0.23, "nearest_neighbours_Å": {"Al": [2.49, 2.49, 2.61, 2.61, 2.61, 2.61], "Ir": [2.99, 2.99, 3.01, 3.01]}, "bader_charge_e": -1.59, "largest_move_of_a_film_atom_Å": 0.03, "it_and_its_neighbours_Å": "Ru 0.00 0.00 -0.23; Al 1.22 -0.86 -2.23; Al -1.22 0.86 -2.23; Al 0.00 2.60 -0.03; Al 2.46 0.86 -0.03; Al -2.46 -0.86 -0.03; Al 0.00 -2.60 -0.03; Ir 1.22 1.73 -2.34; Ir -1.22 -1.73 -2.34; Ir -2.46 1.74 -0.26; Ir 2.46 -1.74 -0.26"}}, {"site_under_the_outermost_atoms_Å": 2.3, "the_guest_lies": "in the site", "formation_energy_eV": {"rev-vdW-DF2": 0.37, "RPBE": 0.35, "BEEF-vdW": 0.31, "r²SCAN+rVV10": 0.36, "range": "0.06 eV, 17% of their mean size", "signs": "agree"}, "energy_over_that_at_4.4_Å_eV": {"rev-vdW-DF2": 0.21, "RPBE": 0.19, "BEEF-vdW": 0.2, "r²SCAN+rVV10": 0.21, "range": "0.02 eV, 10% of their mean size", "signs": "agree"}, "in_rev-vdW-DF2": {"move_off_the_site_Å": 0.01, "height_over_the_clean_face's_outermost_atoms_Å": -2.33, "nearest_neighbours_Å": {"Al": [2.52, 2.52, 2.58, 2.58, 2.58, 2.58, 2.72, 2.72], "Ir": [2.98, 2.99, 2.99, 2.99, 3.02, 3.02]}, "bader_charge_e": -1.55, "largest_move_of_a_film_atom_Å": 0.06, "it_and_its_neighbours_Å": "Ru 0.00 0.00 -2.33; Al 1.21 -0.86 -4.37; Al -1.21 0.86 -4.37; Al 2.43 0.86 -2.26; Al 0.00 -2.58 -2.26; Al -2.43 -0.86 -2.26; Al 0.00 2.58 -2.26; Al 1.21 -0.86 -0.06; Al -1.22 0.86 -0.06; Ir 1.23 1.74 -0.25; Ir -1.23 -1.74 -0.25; Ir -1.23 -1.74 -4.44; Ir 1.23 1.74 -4.44; Ir 2.47 -1.74 -2.35; Ir -2.47 1.75 -2.35"}}, {"site_under_the_outermost_atoms_Å": 4.4, "the_guest_lies": "in the site", "formation_energy_eV": {"rev-vdW-DF2": 0.16, "RPBE": 0.15, "BEEF-vdW": 0.11, "r²SCAN+rVV10": 0.15, "range": "0.05 eV, 35% of their mean size", "signs": "agree"}, "in_rev-vdW-DF2": {"move_off_the_site_Å": 0.0, "height_over_the_clean_face's_outermost_atoms_Å": -4.43, "nearest_neighbours_Å": {"Al": [2.57, 2.57, 2.58, 2.58, 2.58, 2.58, 2.62, 2.62], "Ir": [2.99, 2.99, 3.01, 3.01, 3.02, 3.02]}, "bader_charge_e": -1.68, "largest_move_of_a_film_atom_Å": 0.04, "it_and_its_neighbours_Å": "Ru 0.00 0.00 -4.43; Al 1.22 -0.86 -6.52; Al -1.22 0.86 -6.52; Al 2.43 0.86 -4.40; Al 0.00 -2.58 -4.40; Al 0.00 2.58 -4.40; Al -2.43 -0.86 -4.40; Al 1.22 -0.86 -2.28; Al -1.22 0.86 -2.28; Ir -1.23 -1.74 -2.34; Ir 1.23 1.74 -2.34; Ir 1.23 1.74 -6.55; Ir -1.23 -1.74 -6.55; Ir 2.47 -1.75 -4.43; Ir -2.47 1.75 -4.43"}}], "run_times": ["rev-vdW-DF2 single points on a crystal at several volumes in VASP, 3 runs (1 to 2 atoms): 359 to 395 s each on 16 vCPUs (AMD EPYC).", "RPBE single points on a crystal at several volumes in VASP, 3 runs (1 to 2 atoms): 24 to 45 s each on 16 vCPUs (AMD EPYC).", "BEEF-vdW single points on a crystal at several volumes in VASP, 3 runs (1 to 2 atoms): 226 to 438 s each on 16 vCPUs (AMD EPYC, Intel Xeon).", "r²SCAN+rVV10 single points on a crystal at several volumes in VASP, 3 runs (1 to 2 atoms): 80 to 132 s each on 16 vCPUs (AMD EPYC).", "a search with the learned potential PET-MAD, 4 runs (48 atoms): 32 to 47 s each on 16 vCPUs (AMD EPYC).", "rev-vdW-DF2 relaxation of a slab in VASP, with the learned potential PET-MAD choosing the steps, 5 runs (48 atoms): 305 to 588 s each on 16 vCPUs (AMD EPYC).", "rev-vdW-DF2 single point on a slab in VASP, with Bader's charges by critic2, 4 runs (48 atoms): 281 to 340 s each on 16 vCPUs (AMD EPYC).", "RPBE, BEEF-vdW and r²SCAN+rVV10 single points on a slab in VASP, 4 runs (48 atoms): 1,256 to 1,663 s each on 16 vCPUs (AMD EPYC).", "rev-vdW-DF2 test for spin in VASP, 4 runs (48 atoms): 596 to 706 s each on 16 vCPUs (AMD EPYC, Intel Xeon)."]}